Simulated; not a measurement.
{"formula": "Er2O2Se", "space_group": "P-3m1", "property": "band gap", "method": {"name": "HSE06, without phonons or spin–orbit coupling", "program": "our DFT code", "known_error": "In our tests on six semiconductors with 4f electrons in the core, HSE06's gap was narrower than the measured one, mostly an edge of absorption, by 0.35 eV on average and by up to 0.6."}, "notes": ["Real 4f levels can lie within the gap, and absorb light below it.", "The remaining notes are on the crystal's structure and ground state.", "Er is calculated as trivalent, with its 4f electrons held in the core, so their moment and levels are left out. Its PAW file is pslibrary's, regenerated with an added f projector that was set by agreement with VASP."], "values": {"band_gap_eV": 3.14, "gap_type": "indirect", "valence_top_at": "A", "conduction_bottom_at": "Γ", "least_direct_gap_eV": 3.23, "least_direct_gap_at": "Γ"}, "structure": {"cell": {"a": 3.779, "c": 6.724}, "sites": [["Er", "2d", "1/3", "2/3", 0.2918], ["O", "2d", "1/3", "2/3", 0.6253], ["Se", "1a", 0, 0, 0]], "relaxed_in": "r²SCAN", "starting_structure": "a measured one from the Crystallography Open Database"}, "ground_state": {"method": "r²SCAN", "program": "our DFT code", "energy_above_hull_meV_per_atom": 0, "band_gap_eV": 2.55, "magnetic_order_without_4f_moments": "none"}, "notes_on_the_results": {"notes": ["The remaining notes are on the crystal's structure and ground state.", "An estimate puts this formula's other structure higher. It rests on a stored DFT result in VASP's r²SCAN, shifted by a fit to the scale of our DFT code's r²SCAN. Only the shift depends on a structure that a learned potential relaxed."]}, "run_times": {"this_property": ["Our DFT code, HSE06 single point (5 atoms, 144 k-points): 12 s on 16 vCPUs (AMD EPYC)."]}}